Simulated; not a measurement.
{"series": "on hydroxylated α-Al₂O₃(0001), with 15.3 bridging OH per nm²: SiHL₃ binds at O–H and loses L as HL", "what_changes": "the ligand L", "about": "These values are gathered from the members' own records, and the series may have further members that aren't given here. A pair of members is compared in the methods that have both. The methods disagree on it if two put it in opposite orders, each by more than any stated margin, and it's otherwise too close to tell if one is within that margin. Signs are counted likewise. A percentage is null where the mean size is within the margin. Agreement between methods doesn't show that they're right.", "quantities": [{"quantity": "the barrier from the lowest earlier minimum on the surface to the saddle, in eV", "methods_and_checks": ["Plane-wave PAW DFT on slabs in the DFT code, with no zero-point terms. A learned potential proposed the structures, r²SCAN+rVV10 converged them, and any other method is a single point on those. This sort of step missed our check against measurements. Against 4 measured apparent activation energies, of silanes with silica's OH and of water with Al–CH₃, with zero-point terms added, r²SCAN+rVV10 was off by 0.27 eV on average (31% of their mean size), and too low in 2. On the same structures the error was 0.26 eV (30%) in HSE06-D3(BJ), 0.28 eV (33%) in rev-vdW-DF2, 0.48 eV (56%) in RPBE. Of 5 differences over 0.3 eV between those cases, r²SCAN+rVV10 had the right sign in 3, and was off by 0.45 eV (55%) on average. One reference was measured in supercritical CO₂, and one is our slope through two measured rates. No barrier of a metal precursor, or on a nitride, was checked. As a rough test of energies, one molecule's ligand exchanges in r²SCAN+rVV10 released this share of a whole cycle's measured heat, which includes the film's condensation: 72% for Al₂O₃. RPBE has no dispersion term, so can put a state that dispersion binds, as it does a large adsorbed molecule, far too high. The methods' agreement is therefore also counted without it."], "members": [{"member": "Cl", "r²SCAN+rVV10": 0.53, "HSE06-D3(BJ)": 0.48, "rev-vdW-DF2": 0.52, "RPBE": 0.91, "ωB97M-V": 0.54}, {"member": "NMe₂", "r²SCAN+rVV10": 1.55, "HSE06-D3(BJ)": 1.65, "rev-vdW-DF2": 1.47, "RPBE": 1.98, "ωB97M-V": 1.49}], "agreement": {"margin": 0.03, "all methods but RPBE": {"on_each_member's_sign": {"agree": 2, "disagree": 0}, "on_each_pair's_order": {"agree": 1, "disagree": 0}}, "all methods": {"on_each_member's_sign": {"agree": 2, "disagree": 0}, "on_each_pair's_order": {"agree": 1, "disagree": 0}}, "HSE06-D3(BJ) against r²SCAN+rVV10": {"on_each_member's_sign": {"agree": 2, "disagree": 0}, "on_each_pair's_order": {"agree": 1, "disagree": 0}, "mean_difference": 0.025, "mean_absolute_difference_as_percent_of_the_mean_size": 7.2, "mean_absolute_difference_in_changes_between_members_as_percent_of_their_mean_size": 14.7}, "rev-vdW-DF2 against r²SCAN+rVV10": {"on_each_member's_sign": {"agree": 2, "disagree": 0}, "on_each_pair's_order": {"agree": 1, "disagree": 0}, "mean_difference": -0.045, "mean_absolute_difference_as_percent_of_the_mean_size": 4.3, "mean_absolute_difference_in_changes_between_members_as_percent_of_their_mean_size": 6.9}, "ωB97M-V against r²SCAN+rVV10": {"on_each_member's_sign": {"agree": 2, "disagree": 0}, "on_each_pair's_order": {"agree": 1, "disagree": 0}, "mean_difference": -0.025, "mean_absolute_difference_as_percent_of_the_mean_size": 3.4, "mean_absolute_difference_in_changes_between_members_as_percent_of_their_mean_size": 6.9}, "RPBE against r²SCAN+rVV10": {"on_each_member's_sign": {"agree": 2, "disagree": 0}, "on_each_pair's_order": {"agree": 1, "disagree": 0}, "mean_difference": 0.405, "mean_absolute_difference_as_percent_of_the_mean_size": 38.9, "mean_absolute_difference_in_changes_between_members_as_percent_of_their_mean_size": 4.9}}}, {"quantity": "the largest rise on the whole way from the reactants to the products, any desorption included, in eV", "methods_and_checks": ["Plane-wave PAW DFT on slabs in the DFT code, with no zero-point terms. A learned potential proposed the structures, r²SCAN+rVV10 converged them, and any other method is a single point on those. This sort of step missed our check against measurements. Against 4 measured apparent activation energies, of silanes with silica's OH and of water with Al–CH₃, with zero-point terms added, r²SCAN+rVV10 was off by 0.27 eV on average (31% of their mean size), and too low in 2. On the same structures the error was 0.26 eV (30%) in HSE06-D3(BJ), 0.28 eV (33%) in rev-vdW-DF2, 0.48 eV (56%) in RPBE. Of 5 differences over 0.3 eV between those cases, r²SCAN+rVV10 had the right sign in 3, and was off by 0.45 eV (55%) on average. One reference was measured in supercritical CO₂, and one is our slope through two measured rates. No barrier of a metal precursor, or on a nitride, was checked. As a rough test of energies, one molecule's ligand exchanges in r²SCAN+rVV10 released this share of a whole cycle's measured heat, which includes the film's condensation: 72% for Al₂O₃. RPBE has no dispersion term, so can put a state that dispersion binds, as it does a large adsorbed molecule, far too high. The methods' agreement is therefore also counted without it."], "members": [{"member": "Cl", "r²SCAN+rVV10": 0.67, "HSE06-D3(BJ)": 0.68, "rev-vdW-DF2": 0.63, "RPBE": 1.13, "ωB97M-V": 0.54}, {"member": "NMe₂", "r²SCAN+rVV10": 1.55, "HSE06-D3(BJ)": 1.65, "rev-vdW-DF2": 1.47, "RPBE": 2.51, "ωB97M-V": 1.49}], "agreement": {"margin": 0.03, "all methods but RPBE": {"on_each_member's_sign": {"agree": 2, "disagree": 0}, "on_each_pair's_order": {"agree": 1, "disagree": 0}}, "all methods": {"on_each_member's_sign": {"agree": 2, "disagree": 0}, "on_each_pair's_order": {"agree": 1, "disagree": 0}}, "HSE06-D3(BJ) against r²SCAN+rVV10": {"on_each_member's_sign": {"agree": 2, "disagree": 0}, "on_each_pair's_order": {"agree": 1, "disagree": 0}, "mean_difference": 0.055, "mean_absolute_difference_as_percent_of_the_mean_size": 5.0, "mean_absolute_difference_in_changes_between_members_as_percent_of_their_mean_size": 10.2}, "rev-vdW-DF2 against r²SCAN+rVV10": {"on_each_member's_sign": {"agree": 2, "disagree": 0}, "on_each_pair's_order": {"agree": 1, "disagree": 0}, "mean_difference": -0.06, "mean_absolute_difference_as_percent_of_the_mean_size": 5.4, "mean_absolute_difference_in_changes_between_members_as_percent_of_their_mean_size": 4.5}, "ωB97M-V against r²SCAN+rVV10": {"on_each_member's_sign": {"agree": 2, "disagree": 0}, "on_each_pair's_order": {"agree": 1, "disagree": 0}, "mean_difference": -0.095, "mean_absolute_difference_as_percent_of_the_mean_size": 8.6, "mean_absolute_difference_in_changes_between_members_as_percent_of_their_mean_size": 8.0}, "RPBE against r²SCAN+rVV10": {"on_each_member's_sign": {"agree": 2, "disagree": 0}, "on_each_pair's_order": {"agree": 1, "disagree": 0}, "mean_difference": 0.71, "mean_absolute_difference_as_percent_of_the_mean_size": 64.0, "mean_absolute_difference_in_changes_between_members_as_percent_of_their_mean_size": 56.8}}}, {"quantity": "the saddle's energy from the gas, in eV", "methods_and_checks": ["Plane-wave PAW DFT on slabs in the DFT code, with no zero-point terms. A learned potential proposed the structures, r²SCAN+rVV10 converged them, and any other method is a single point on those. This sort of step missed our check against measurements. Against 4 measured apparent activation energies, of silanes with silica's OH and of water with Al–CH₃, with zero-point terms added, r²SCAN+rVV10 was off by 0.27 eV on average (31% of their mean size), and too low in 2. On the same structures the error was 0.26 eV (30%) in HSE06-D3(BJ), 0.28 eV (33%) in rev-vdW-DF2, 0.48 eV (56%) in RPBE. Of 5 differences over 0.3 eV between those cases, r²SCAN+rVV10 had the right sign in 3, and was off by 0.45 eV (55%) on average. One reference was measured in supercritical CO₂, and one is our slope through two measured rates. No barrier of a metal precursor, or on a nitride, was checked. As a rough test of energies, one molecule's ligand exchanges in r²SCAN+rVV10 released this share of a whole cycle's measured heat, which includes the film's condensation: 72% for Al₂O₃. RPBE has no dispersion term, so can put a state that dispersion binds, as it does a large adsorbed molecule, far too high. The methods' agreement is therefore also counted without it."], "members": [{"member": "Cl", "r²SCAN+rVV10": 0.07, "HSE06-D3(BJ)": -0.1, "rev-vdW-DF2": 0.12, "RPBE": 1.13, "ωB97M-V": 0.04}, {"member": "NMe₂", "r²SCAN+rVV10": 0.68, "HSE06-D3(BJ)": 0.66, "rev-vdW-DF2": 0.71, "RPBE": 2.51, "ωB97M-V": 0.6}], "agreement": {"margin": 0.03, "all methods but RPBE": {"on_each_member's_sign": {"agree": 1, "disagree": 1}, "on_each_pair's_order": {"agree": 1, "disagree": 0}}, "all methods": {"on_each_member's_sign": {"agree": 1, "disagree": 1}, "on_each_pair's_order": {"agree": 1, "disagree": 0}}, "HSE06-D3(BJ) against r²SCAN+rVV10": {"on_each_member's_sign": {"agree": 1, "disagree": 1}, "on_each_pair's_order": {"agree": 1, "disagree": 0}, "mean_difference": -0.095, "mean_absolute_difference_as_percent_of_the_mean_size": 25.3, "mean_absolute_difference_in_changes_between_members_as_percent_of_their_mean_size": 24.6}, "rev-vdW-DF2 against r²SCAN+rVV10": {"on_each_member's_sign": {"agree": 2, "disagree": 0}, "on_each_pair's_order": {"agree": 1, "disagree": 0}, "mean_difference": 0.04, "mean_absolute_difference_as_percent_of_the_mean_size": 10.7, "mean_absolute_difference_in_changes_between_members_as_percent_of_their_mean_size": 3.3}, "ωB97M-V against r²SCAN+rVV10": {"on_each_member's_sign": {"agree": 2, "disagree": 0}, "on_each_pair's_order": {"agree": 1, "disagree": 0}, "mean_difference": -0.055, "mean_absolute_difference_as_percent_of_the_mean_size": 14.7, "mean_absolute_difference_in_changes_between_members_as_percent_of_their_mean_size": 8.2}, "RPBE against r²SCAN+rVV10": {"on_each_member's_sign": {"agree": 2, "disagree": 0}, "on_each_pair's_order": {"agree": 1, "disagree": 0}, "mean_difference": 1.44, "mean_absolute_difference_as_percent_of_the_mean_size": 385.3, "mean_absolute_difference_in_changes_between_members_as_percent_of_their_mean_size": 126.2}}}, {"quantity": "the adsorption energy, in eV", "methods_and_checks": ["Plane-wave PAW DFT on slabs in the DFT code, with no zero-point terms. A learned potential proposed the structures, r²SCAN+rVV10 converged them, and any other method is a single point on those. This sort of step missed our check against measurements. Against 4 measured apparent activation energies, of silanes with silica's OH and of water with Al–CH₃, with zero-point terms added, r²SCAN+rVV10 was off by 0.27 eV on average (31% of their mean size), and too low in 2. On the same structures the error was 0.26 eV (30%) in HSE06-D3(BJ), 0.28 eV (33%) in rev-vdW-DF2, 0.48 eV (56%) in RPBE. Of 5 differences over 0.3 eV between those cases, r²SCAN+rVV10 had the right sign in 3, and was off by 0.45 eV (55%) on average. One reference was measured in supercritical CO₂, and one is our slope through two measured rates. No barrier of a metal precursor, or on a nitride, was checked. As a rough test of energies, one molecule's ligand exchanges in r²SCAN+rVV10 released this share of a whole cycle's measured heat, which includes the film's condensation: 72% for Al₂O₃. RPBE has no dispersion term, so can put a state that dispersion binds, as it does a large adsorbed molecule, far too high. The methods' agreement is therefore also counted without it."], "members": [{"member": "Cl", "r²SCAN+rVV10": -0.45, "HSE06-D3(BJ)": -0.57, "rev-vdW-DF2": -0.41, "RPBE": 0.22, "ωB97M-V": -0.5}, {"member": "NMe₂", "r²SCAN+rVV10": -0.87, "HSE06-D3(BJ)": -0.99, "rev-vdW-DF2": -0.76, "RPBE": 0.73, "ωB97M-V": -0.9}], "agreement": {"margin": 0.03, "all methods but RPBE": {"on_each_member's_sign": {"agree": 2, "disagree": 0}, "on_each_pair's_order": {"agree": 1, "disagree": 0}}, "all methods": {"on_each_member's_sign": {"agree": 0, "disagree": 2}, "on_each_pair's_order": {"agree": 0, "disagree": 1}}, "HSE06-D3(BJ) against r²SCAN+rVV10": {"on_each_member's_sign": {"agree": 2, "disagree": 0}, "on_each_pair's_order": {"agree": 1, "disagree": 0}, "mean_difference": -0.12, "mean_absolute_difference_as_percent_of_the_mean_size": 18.2, "mean_absolute_difference_in_changes_between_members_as_percent_of_their_mean_size": 0.0}, "rev-vdW-DF2 against r²SCAN+rVV10": {"on_each_member's_sign": {"agree": 2, "disagree": 0}, "on_each_pair's_order": {"agree": 1, "disagree": 0}, "mean_difference": 0.075, "mean_absolute_difference_as_percent_of_the_mean_size": 11.4, "mean_absolute_difference_in_changes_between_members_as_percent_of_their_mean_size": 16.7}, "ωB97M-V against r²SCAN+rVV10": {"on_each_member's_sign": {"agree": 2, "disagree": 0}, "on_each_pair's_order": {"agree": 1, "disagree": 0}, "mean_difference": -0.04, "mean_absolute_difference_as_percent_of_the_mean_size": 6.1, "mean_absolute_difference_in_changes_between_members_as_percent_of_their_mean_size": 4.8}, "RPBE against r²SCAN+rVV10": {"on_each_member's_sign": {"agree": 0, "disagree": 2}, "on_each_pair's_order": {"agree": 0, "disagree": 1}, "mean_difference": 1.14, "mean_absolute_difference_as_percent_of_the_mean_size": 172.0, "mean_absolute_difference_in_changes_between_members_as_percent_of_their_mean_size": 221.4}}}, {"quantity": "the reaction energy, in eV", "methods_and_checks": ["Plane-wave PAW DFT on slabs in the DFT code, with no zero-point terms. A learned potential proposed the structures, r²SCAN+rVV10 converged them, and any other method is a single point on those. This sort of step missed our check against measurements. Against 4 measured apparent activation energies, of silanes with silica's OH and of water with Al–CH₃, with zero-point terms added, r²SCAN+rVV10 was off by 0.27 eV on average (31% of their mean size), and too low in 2. On the same structures the error was 0.26 eV (30%) in HSE06-D3(BJ), 0.28 eV (33%) in rev-vdW-DF2, 0.48 eV (56%) in RPBE. Of 5 differences over 0.3 eV between those cases, r²SCAN+rVV10 had the right sign in 3, and was off by 0.45 eV (55%) on average. One reference was measured in supercritical CO₂, and one is our slope through two measured rates. No barrier of a metal precursor, or on a nitride, was checked. As a rough test of energies, one molecule's ligand exchanges in r²SCAN+rVV10 released this share of a whole cycle's measured heat, which includes the film's condensation: 72% for Al₂O₃. RPBE has no dispersion term, so can put a state that dispersion binds, as it does a large adsorbed molecule, far too high. The methods' agreement is therefore also counted without it."], "members": [{"member": "Cl", "r²SCAN+rVV10": -0.51, "HSE06-D3(BJ)": -0.66, "rev-vdW-DF2": -0.46, "RPBE": 0.3, "ωB97M-V": -0.6}, {"member": "NMe₂", "r²SCAN+rVV10": -1.02, "HSE06-D3(BJ)": -1.16, "rev-vdW-DF2": -0.93, "RPBE": 0.11, "ωB97M-V": -1.07}], "agreement": {"margin": 0.03, "all methods but RPBE": {"on_each_member's_sign": {"agree": 2, "disagree": 0}, "on_each_pair's_order": {"agree": 1, "disagree": 0}}, "all methods": {"on_each_member's_sign": {"agree": 0, "disagree": 2}, "on_each_pair's_order": {"agree": 1, "disagree": 0}}, "HSE06-D3(BJ) against r²SCAN+rVV10": {"on_each_member's_sign": {"agree": 2, "disagree": 0}, "on_each_pair's_order": {"agree": 1, "disagree": 0}, "mean_difference": -0.145, "mean_absolute_difference_as_percent_of_the_mean_size": 19.0, "mean_absolute_difference_in_changes_between_members_as_percent_of_their_mean_size": 2.0}, "rev-vdW-DF2 against r²SCAN+rVV10": {"on_each_member's_sign": {"agree": 2, "disagree": 0}, "on_each_pair's_order": {"agree": 1, "disagree": 0}, "mean_difference": 0.07, "mean_absolute_difference_as_percent_of_the_mean_size": 9.2, "mean_absolute_difference_in_changes_between_members_as_percent_of_their_mean_size": 7.8}, "ωB97M-V against r²SCAN+rVV10": {"on_each_member's_sign": {"agree": 2, "disagree": 0}, "on_each_pair's_order": {"agree": 1, "disagree": 0}, "mean_difference": -0.07, "mean_absolute_difference_as_percent_of_the_mean_size": 9.2, "mean_absolute_difference_in_changes_between_members_as_percent_of_their_mean_size": 7.8}, "RPBE against r²SCAN+rVV10": {"on_each_member's_sign": {"agree": 0, "disagree": 2}, "on_each_pair's_order": {"agree": 1, "disagree": 0}, "mean_difference": 0.97, "mean_absolute_difference_as_percent_of_the_mean_size": 126.8, "mean_absolute_difference_in_changes_between_members_as_percent_of_their_mean_size": 62.7}}}]}